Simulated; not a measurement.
{"formula": "Ca2Au6Ge", "space_group": "P-3m1", "property": "optical response and colour of a metal", "method": {"name": "r²SCAN", "program": "dft", "known_error": "In our tests on 21 metals, its reflectance near 633 nm missed the measured one by 4 percentage points in the median, but by 19 to 28 in copper, TiN and AuAl₂, and in an earlier test by 38 in VN."}, "notes": ["The spectrum is that of independent particles, without local fields or spin–orbit coupling. The free electrons' damping isn't calculated, but taken as 0.1 eV. The transitions between bands are smeared by 0.1 eV, and their lifetimes, which would smooth peaks and dips, are left out.", "A reflectance is a flat surface's at normal incidence, and the colour is that of its mirror reflection in daylight. They and ε are means over polarisations. The film is free-standing and has that mean ε, and the sunlight is AM1.5G. The sphere is far smaller than the wavelength, and a value for a range is a mean over photon energy.", "r²SCAN puts the filled d bands of Au too high, so any transitions from them begin too low, in a true metal by some tenths of an eV.", "The lowest plasmon is taken as the first energy at which ε₁ rises through zero with an ε₂ under 2, or under 5 if that zero is sharp. The strongest peak of energy loss can lie far higher. Over 8 eV ε₁ often grazes zero, so the plasmon can be many eV wide, and another zero could have counted. Its energy hasn't been tested against measurement."], "structure": {"cell": {"a": 6.187, "c": 5.564}, "sites": [["Ca", "2d", "1/3", "2/3", 0.1738], ["Au", "6i", 0.1819, 0.8181, 0.6891], ["Ge", "1a", 0, 0, 0]], "relaxed_in": "r²SCAN", "starting_structure": "a calculated one from the Alexandria database"}, "values": {"unscreened_plasma_energy_of_free_electrons_eV": 5.1, "least_unscreened_plasma_energy_over_polarisations_eV": 4.05, "polarisation_of_plasmon_and_onset": "across c", "lowest_plasmon_eV": 10.75, "interband_onset_eV": null, "reflectance_percent": {"450 nm": 62, "550 nm": 70, "633 nm": 69, "650 nm": 69}, "permittivity_at_633_nm": {"ε1": -14, "ε2": 20}, "interband_ε2": {"0.5 eV": 58, "0.75 eV": 46, "1 eV": 42, "1.25 eV": 39, "1.5 eV": 25, "2 eV": 19, "3 eV": 6.8, "5 eV": 5.5}, "plasmonic_quality_−ε1/ε2_at_633_nm": 0.68, "colour_CIELAB": {"L*": 87, "a*": -3, "b*": 6, "C*": 6}, "sunlight_absorbed_by_an_opaque_piece_percent": 31, "daylight_through_a_10_nm_film_percent": 26, "width_of_hyperbolic_range_eV": 0.0, "absorption_of_a_small_sphere_in_water_um2_per_um3": {"400 to 700 nm": 23, "700 to 1350 nm": 4.0}, "mean_interband_ε2_from_800_to_2500_nm": 43}, "ground_state": {"method": "r²SCAN", "program": "dft", "energy_above_hull_meV_per_atom": 32, "magnetic_order": "none"}, "notes_on_the_results": {"notes": ["The free electrons' plasma energy is 5.10 eV (5.5 across c and 4.1 along c). The plasmon is given for light polarised across c, where the crystal conducts best. That polarisation's ε₁ first rises through zero at 7.70 eV, but with an ε₂ of 2.6 that is too damped to count as a plasmon. With such a loss a zero counts only if its width is under a fifth of its energy, and this one's width is 5.47 eV. The lowest zero that is sharp, or has little loss, is the plasmon at 10.75 eV.", "For light polarised across c, the ε₂ of the transitions between bands is already over 1 at 0.3 eV, the lowest energy that is looked at, so no onset is given. A clear window, in which it stays under 1 just above the plasmon, is looked for only where the plasmon lies under 5 eV.", "At 633 nm, depending on the polarisation, it reflects 66% across c and 73% along c, a contrast of 7 points.", "The absorption of a small sphere of it in water has no strong, clear peak between 0.5 and 5 eV, but rises to 72 μm² per μm³ by 5 eV. The sphere's plasmon needs ε₁ near −3.5 and a small ε₂.", "From 3.75 eV to 5.55 eV, ε₁ is negative for one polarisation and positive for another, and that is the widest of several such stretches. But to count as hyperbolic it has to be larger in size than ε₂ in both, and no such range is 0.05 eV wide. Within that stretch it comes nearest at 4.28 eV, where ε is −1.2 + 4.9i across c and 1.2 + 5.4i along c."]}, "run_times": {"this_property": ["r²SCAN single point with independent-particle optics (9 atoms, 384 k-points, 140 bands, k·p interpolation between the k-points): 83 s on 4 vCPUs (AMD EPYC)."]}}